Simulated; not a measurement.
{"series": "Li through openings in monolayer h-BN", "what_changes": "the opening", "about": "These values are gathered from the members' own records, and the series may have further members that aren't given here. A pair of members is compared in the methods that have both. The methods disagree on it if two put it in opposite orders, each by more than any stated margin, and it's otherwise too close to tell if one is within that margin. Signs are counted likewise. A percentage is null where the mean size is within the margin. Agreement between methods doesn't show that they're right.", "quantities": [{"quantity": "the barrier for one neutral atom to pass through, from where it lands on the upper face (0 where it falls into the opening; a low one can hide a deep trap, as it leaves out the energy to get away), in eV", "methods_and_checks": ["Plane-wave PAW DFT in our DFT code, on a neutral, free-standing sheet. r²SCAN+rVV10 (in TaS₂ and NbS₂, rev-vdW-DF2) relaxed the minima and paths, which the learned potential PET-MAD-S 1.6 proposed, and the other functionals are single points at its structures. The barriers are unchecked, as we found no measured one for a metal's passage through a known opening. Against related measurements, mostly on supported sheets or bulk crystals, r²SCAN+rVV10 missed two of our marks. Taking a top under the free atom's energy plus 0.3 eV as passable, it gave 4 of 5 reported outcomes (3 of them inferred with DFT's help), but not the only one that was blocked, Au at bilayer silica. For K on graphene it gave a binding 46% (0.46 eV) stronger, and a height just over 7% lower, than those on graphite, against marks of 25% and 7%. It met our marks on 6 bond lengths in graphene's holes (1.2% off on average; 4 are EXAFS fits of N-doped carbon powders) and on adatoms' sites and magnetism (5 of 6 right, but not Co's site). The search can miss a lower path or minimum. A second one, with other random starts and twice the effort, moved 5 of 58 random cases' barriers by over 0.1 eV: one down by 0.4 eV (53%), and four up by 8 to 14%. Another learned potential led DFT to a barrier over 0.1 eV lower in 2 of 27 (by 4 to 5%), and to such a deeper minimum in 1 of 28 (by 7% of its binding). Cells about twice as large moved 10 barriers by 0.05 eV on average (1.5% of their mean, but 45% of the smallest), and their binding energies by up to 7%, though the cases that depend most on the k-mesh weren't among them. In 4 cases VASP, on the same structures, differed by up to 0.02 eV in the barrier (at most 8%) and up to 0.13 eV in the binding energy (29% of that one)."], "members": [{"member": "a 21.8° tilt boundary of pentagons and heptagons, with B–B bonds", "r²SCAN+rVV10": 2.6, "HSE06+rVV10": 2.59, "rev-vdW-DF2": 2.62, "RPBE": 2.64}, {"member": "a 21.8° tilt boundary of pentagons and heptagons, with N–N bonds", "r²SCAN+rVV10": 1.51, "HSE06+rVV10": 1.57, "rev-vdW-DF2": 1.52, "RPBE": 1.48}, {"member": "no defect", "r²SCAN+rVV10": 6.7, "HSE06+rVV10": 6.85, "rev-vdW-DF2": 6.71, "RPBE": 6.64}, {"member": "a single B vacancy", "note": "In r²SCAN+rVV10 the opening holds the atom 5.0 eV more tightly than the perfect sheet does, so getting away costs more than passing.", "r²SCAN+rVV10": 1.63, "HSE06+rVV10": 1.7, "rev-vdW-DF2": 1.51, "RPBE": 1.45}, {"member": "a single B vacancy whose 3 rim atoms are replaced by O", "r²SCAN+rVV10": 0.94, "HSE06+rVV10": 0.83, "rev-vdW-DF2": 0.85, "RPBE": 1.05}, {"member": "a single N vacancy", "r²SCAN+rVV10": 2.97, "HSE06+rVV10": 3.06, "rev-vdW-DF2": 3.02, "RPBE": 2.95}, {"member": "a divacancy", "note": "In r²SCAN+rVV10 the opening holds the atom 4.5 eV more tightly than the perfect sheet does, so getting away costs more than passing.", "r²SCAN+rVV10": 0.49, "HSE06+rVV10": 0.49, "rev-vdW-DF2": 0.5, "RPBE": 0.53}, {"member": "a four-atom hole (one B and its three neighbours)", "note": "From above the atom relaxes as far as it does from below, so no barrier was found on the way in. What holds it back is the depth of its minimum. In r²SCAN+rVV10 the opening holds the atom 1.3 eV more tightly than the perfect sheet does, so getting away costs more than passing.", "r²SCAN+rVV10": 0.0}, {"member": "a four-atom hole (one N and its three neighbours)", "note": "From above the atom relaxes as far as it does from below, so no barrier was found on the way in. What holds it back is the depth of its minimum. In r²SCAN+rVV10 the opening holds the atom 4.8 eV more tightly than the perfect sheet does, so getting away costs more than passing.", "r²SCAN+rVV10": 0.0}, {"member": "a four-atom hole (one N and its three neighbours) whose 6 rim atoms are replaced by O", "note": "From above the atom relaxes as far as it does from below, so no barrier was found on the way in. What holds it back is the depth of its minimum. In r²SCAN+rVV10 the opening holds the atom 0.8 eV more tightly than the perfect sheet does, so getting away costs more than passing.", "r²SCAN+rVV10": 0.0}, {"member": "a four-atom hole (one N and its three neighbours) whose 6 rim atoms each carry one H", "r²SCAN+rVV10": 0.54, "HSE06+rVV10": 0.57, "rev-vdW-DF2": 0.49, "RPBE": 0.53}, {"member": "a six-atom hole (one ring)", "note": "From above the atom relaxes as far as it does from below, so no barrier was found on the way in. What holds it back is the depth of its minimum. In r²SCAN+rVV10 the opening holds the atom 3.5 eV more tightly than the perfect sheet does, so getting away costs more than passing.", "r²SCAN+rVV10": 0.0}, {"member": "a six-atom hole (one ring) whose 6 rim atoms each carry one H", "r²SCAN+rVV10": 0.49, "HSE06+rVV10": 0.59, "rev-vdW-DF2": 0.47, "RPBE": 0.39}], "agreement": {"margin": 0.1, "all methods": {"on_each_member's_sign": {"agree": 9, "disagree": 0}, "on_each_pair's_order": {"agree": 32, "disagree": 0, "too_close_to_tell": 4}}, "HSE06+rVV10 against r²SCAN+rVV10": {"on_each_member's_sign": {"agree": 9, "disagree": 0}, "on_each_pair's_order": {"agree": 33, "disagree": 0, "too_close_to_tell": 3}, "mean_difference": 0.0422, "mean_absolute_difference_as_percent_of_the_mean_size": 3.5, "mean_absolute_difference_in_changes_between_members_as_percent_of_their_mean_size": 4.3}, "rev-vdW-DF2 against r²SCAN+rVV10": {"on_each_member's_sign": {"agree": 9, "disagree": 0}, "on_each_pair's_order": {"agree": 32, "disagree": 0, "too_close_to_tell": 4}, "mean_difference": -0.02, "mean_absolute_difference_as_percent_of_the_mean_size": 2.1, "mean_absolute_difference_in_changes_between_members_as_percent_of_their_mean_size": 3.1}, "RPBE against r²SCAN+rVV10": {"on_each_member's_sign": {"agree": 9, "disagree": 0}, "on_each_pair's_order": {"agree": 32, "disagree": 0, "too_close_to_tell": 4}, "mean_difference": -0.0233, "mean_absolute_difference_as_percent_of_the_mean_size": 3.3, "mean_absolute_difference_in_changes_between_members_as_percent_of_their_mean_size": 4.9}}}, {"quantity": "the atom's binding energy in the deepest minimum that was found at the opening with the sheet's atoms in their places, from the free atom (positive where it binds), in eV", "methods_and_checks": ["Plane-wave PAW DFT in our DFT code, on a neutral, free-standing sheet. r²SCAN+rVV10 (in TaS₂ and NbS₂, rev-vdW-DF2) relaxed the minima and paths, which the learned potential PET-MAD-S 1.6 proposed, and the other functionals are single points at its structures. The barriers are unchecked, as we found no measured one for a metal's passage through a known opening. Against related measurements, mostly on supported sheets or bulk crystals, r²SCAN+rVV10 missed two of our marks. Taking a top under the free atom's energy plus 0.3 eV as passable, it gave 4 of 5 reported outcomes (3 of them inferred with DFT's help), but not the only one that was blocked, Au at bilayer silica. For K on graphene it gave a binding 46% (0.46 eV) stronger, and a height just over 7% lower, than those on graphite, against marks of 25% and 7%. It met our marks on 6 bond lengths in graphene's holes (1.2% off on average; 4 are EXAFS fits of N-doped carbon powders) and on adatoms' sites and magnetism (5 of 6 right, but not Co's site). The search can miss a lower path or minimum. A second one, with other random starts and twice the effort, moved 5 of 58 random cases' barriers by over 0.1 eV: one down by 0.4 eV (53%), and four up by 8 to 14%. Another learned potential led DFT to a barrier over 0.1 eV lower in 2 of 27 (by 4 to 5%), and to such a deeper minimum in 1 of 28 (by 7% of its binding). Cells about twice as large moved 10 barriers by 0.05 eV on average (1.5% of their mean, but 45% of the smallest), and their binding energies by up to 7%, though the cases that depend most on the k-mesh weren't among them. In 4 cases VASP, on the same structures, differed by up to 0.02 eV in the barrier (at most 8%) and up to 0.13 eV in the binding energy (29% of that one)."], "members": [{"member": "a 21.8° tilt boundary of pentagons and heptagons, with B–B bonds", "r²SCAN+rVV10": 0.87, "HSE06+rVV10": 0.8, "rev-vdW-DF2": 0.83, "RPBE": 0.62}, {"member": "a 21.8° tilt boundary of pentagons and heptagons, with N–N bonds", "r²SCAN+rVV10": 1.07, "HSE06+rVV10": 0.69, "rev-vdW-DF2": 1.0, "RPBE": 0.99}, {"member": "no defect", "r²SCAN+rVV10": 0.14, "HSE06+rVV10": 0.14, "rev-vdW-DF2": 0.18, "RPBE": -0.06}, {"member": "a single B vacancy", "r²SCAN+rVV10": 5.16, "HSE06+rVV10": 5.15, "rev-vdW-DF2": 5.23, "RPBE": 4.93}, {"member": "a single B vacancy whose 3 rim atoms are replaced by O", "r²SCAN+rVV10": 1.08, "HSE06+rVV10": 1.07, "rev-vdW-DF2": 1.14, "RPBE": 0.71}, {"member": "a single N vacancy", "r²SCAN+rVV10": 1.46, "HSE06+rVV10": 1.5, "rev-vdW-DF2": 1.6, "RPBE": 1.41}, {"member": "a divacancy", "r²SCAN+rVV10": 4.69, "HSE06+rVV10": 4.7, "rev-vdW-DF2": 4.66, "RPBE": 4.37}, {"member": "a four-atom hole (one B and its three neighbours)", "r²SCAN+rVV10": 1.4, "HSE06+rVV10": 1.31, "rev-vdW-DF2": 1.28, "RPBE": 1.06}, {"member": "a four-atom hole (one N and its three neighbours)", "r²SCAN+rVV10": 4.97, "HSE06+rVV10": 4.56, "rev-vdW-DF2": 3.92, "RPBE": 3.38}, {"member": "a four-atom hole (one N and its three neighbours) whose 6 rim atoms are replaced by O", "r²SCAN+rVV10": 0.98, "HSE06+rVV10": 0.98, "rev-vdW-DF2": 1.21, "RPBE": 0.7}, {"member": "a four-atom hole (one N and its three neighbours) whose 6 rim atoms each carry one H", "r²SCAN+rVV10": 0.31, "HSE06+rVV10": 0.29, "rev-vdW-DF2": 0.33, "RPBE": 0.1}, {"member": "a six-atom hole (one ring)", "r²SCAN+rVV10": 3.68, "HSE06+rVV10": 3.59, "rev-vdW-DF2": 3.5, "RPBE": 3.29}, {"member": "a six-atom hole (one ring) whose 6 rim atoms each carry one H", "r²SCAN+rVV10": 0.28, "HSE06+rVV10": 0.22, "rev-vdW-DF2": 0.3, "RPBE": 0.06}], "agreement": {"margin": 0.1, "all methods": {"on_each_member's_sign": {"agree": 10, "disagree": 0, "too_close_to_tell": 3}, "on_each_pair's_order": {"agree": 65, "disagree": 4, "too_close_to_tell": 9}}, "HSE06+rVV10 against r²SCAN+rVV10": {"on_each_member's_sign": {"agree": 13, "disagree": 0}, "on_each_pair's_order": {"agree": 70, "disagree": 2, "too_close_to_tell": 6}, "mean_difference": -0.0838, "mean_absolute_difference_as_percent_of_the_mean_size": 4.6, "mean_absolute_difference_in_changes_between_members_as_percent_of_their_mean_size": 6.7}, "rev-vdW-DF2 against r²SCAN+rVV10": {"on_each_member's_sign": {"agree": 13, "disagree": 0}, "on_each_pair's_order": {"agree": 71, "disagree": 1, "too_close_to_tell": 6}, "mean_difference": -0.07, "mean_absolute_difference_as_percent_of_the_mean_size": 7.9, "mean_absolute_difference_in_changes_between_members_as_percent_of_their_mean_size": 13.2}, "RPBE against r²SCAN+rVV10": {"on_each_member's_sign": {"agree": 10, "disagree": 0, "too_close_to_tell": 3}, "on_each_pair's_order": {"agree": 68, "disagree": 1, "too_close_to_tell": 9}, "mean_difference": -0.348, "mean_absolute_difference_as_percent_of_the_mean_size": 17.4, "mean_absolute_difference_in_changes_between_members_as_percent_of_their_mean_size": 15.0}}}]}